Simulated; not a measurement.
{"formula": "Ca(BH4)2", "space_group": "Fddd", "property": "Pockels effect", "method": {"name": "the symmetry of the structure as r²SCAN relaxed it, within 0.03 Å", "program": "dft", "known_error": "It is exact for that structure, but the relaxation can lose a weak distortion, and can't find one that the starting structure's symmetry forbids."}, "notes": ["The remaining notes are on the crystal's structure and ground state.", "The gap in r²SCAN is typically 20 to 30% too narrow, by our tests."], "values": {"largest_r_pm_per_V": 0.0, "largest_n3r_pm_per_V": 0.0, "largest_n3r_over_the_permittivity_along_the_field_pm_per_V": 0.0}, "structure": {"origin_choice": 2, "cell": {"a": 7.351, "b": 8.746, "c": 12.969}, "sites": [["Ca", "8a", 0.125, 0.125, 0.125], ["B", "16g", 0.125, 0.125, 0.3487], ["H", "32h", 0.0119, 0.3719, 0.205], ["H", "32h", 0.1108, 0.0126, 0.4031]], "relaxed_in": "r²SCAN", "starting_structure": "a calculated one from the Materials Project"}, "ground_state": {"method": "r²SCAN", "program": "dft", "energy_above_hull_meV_per_atom": 0, "magnetic_order": "none"}, "notes_on_the_results": {"notes": ["It is zero, since the crystal has an inversion centre.", "The remaining notes are on the crystal's structure and ground state.", "The crystal's relaxation began in space group Fdd2 with 22 atoms in the primitive cell, and ended within 0.03 Å of the higher symmetry of space group Fddd."]}}